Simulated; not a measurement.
{"formula": "MoMn4Zn", "space_group": "F-43m", "property": "optical response and colour of a metal", "method": {"name": "r²SCAN", "program": "dft", "known_error": "In our tests on 21 metals, its reflectance near 633 nm missed the measured one by 4 percentage points in the median, but by 19 to 28 in copper, TiN and AuAl₂, and in an earlier test by 38 in VN."}, "notes": ["The spectrum is that of independent particles, without local fields or spin–orbit coupling. The free electrons' damping isn't calculated, but taken as 0.1 eV. The transitions between bands are smeared by 0.1 eV, and their lifetimes, which would smooth peaks and dips, are left out.", "A reflectance is a flat surface's at normal incidence, and the colour is that of its mirror reflection in daylight. They and ε are means over polarisations. The film is free-standing and has that mean ε, and the sunlight is AM1.5G. The sphere is far smaller than the wavelength, and a value for a range is a mean over photon energy.", "These are the figures of the magnetic order that is given, and can change much with that order. The plasma energy and colour can be far off if the moments are false. Its magnetic order, with its orbitals, has less symmetry than the structure, and so adds to any difference between polarisations. Domains, or warmth, would average that part out.", "The lowest plasmon is taken as the first energy at which ε₁ rises through zero with an ε₂ under 2, or under 5 if that zero is sharp. The strongest peak of energy loss can lie far higher. Over 8 eV ε₁ often grazes zero, so the plasmon can be many eV wide, and another zero could have counted. Its energy hasn't been tested against measurement.", "The remaining notes are on the crystal's structure and ground state.", "r²SCAN can give a metal moments that are too large, or that the real one lacks, and can choose the wrong order."], "caution": "The crystal's structure or ground state is in some doubt; see the notes after the results.", "structure": {"cell": {"a": 6.763}, "sites": [["Mo", "4a", 0, 0, 0], ["Mn", "16e", 0.6237, 0.6237, 0.6237], ["Zn", "4c", 0.25, 0.25, 0.25]], "relaxed_in": "r²SCAN", "starting_structure": "a calculated one from the Alexandria database"}, "values": {"unscreened_plasma_energy_of_free_electrons_eV": 2.63, "polarisation_of_plasmon_and_onset": "in the direction in which the crystal conducts best", "lowest_plasmon_eV": 16.53, "interband_onset_eV": null, "reflectance_percent": {"450 nm": 59, "550 nm": 64, "633 nm": 65, "650 nm": 64}, "permittivity_at_633_nm": {"ε1": -1.8, "ε2": 38}, "interband_ε2": {"0.5 eV": 83, "0.75 eV": 46, "1 eV": 45, "1.25 eV": 58, "1.5 eV": 46, "2 eV": 37, "3 eV": 21, "5 eV": 10}, "plasmonic_quality_−ε1/ε2_at_633_nm": 0.05, "colour_CIELAB": {"L*": 84, "a*": -1, "b*": 4, "C*": 4}, "sunlight_absorbed_by_an_opaque_piece_percent": 36, "daylight_through_a_10_nm_film_percent": 13, "width_of_hyperbolic_range_eV": null, "absorption_of_a_small_sphere_in_water_um2_per_um3": {"400 to 700 nm": 10, "700 to 1350 nm": 2.8}, "mean_interband_ε2_from_800_to_2500_nm": 53}, "ground_state": {"method": "r²SCAN", "program": "dft", "energy_above_hull_meV_per_atom": 241, "magnetic_order": "antiferromagnetic"}, "notes_on_the_results": {"notes": ["The free electrons' plasma energy is 2.63 eV (3.1 at 3° from b, 3.1 at 3° from a and 1.3 along c). The plasmon is given for light polarised in the direction in which the crystal conducts best. That polarisation's ε₁ first rises through zero at 0.73 eV, but with an ε₂ of 55 that is too damped to count as a plasmon. The lowest zero that is sharp, or has little loss, is the plasmon at 16.53 eV.", "Up to 8 eV, the mean ε₂ of the transitions between bands has a local peak of 58 at 1.2 eV. For light polarised in the direction in which the crystal conducts best, the ε₂ of the transitions between bands is already over 1 at 0.3 eV, the lowest energy that is looked at, so no onset is given. A clear window, in which it stays under 1 just above the plasmon, is looked for only where the plasmon lies under 5 eV.", "At 633 nm, by axis, ε is −4.7 + 37i along a, −4.7 + 37i along b and 3.9 + 41i along c. Depending on the polarisation, the reflectance runs from 63 to 65%, a contrast of 2 points.", "The absorption of a small sphere of it in water has no strong, clear peak between 0.5 and 5 eV, but rises to 48 μm² per μm³ by 5 eV. The sphere's plasmon needs ε₁ near −3.5 and a small ε₂.", "From 1.36 eV to 2.03 eV, ε₁ is negative for one polarisation and positive for another, and that is the widest of several such stretches. But to count as hyperbolic it has to be larger in size than ε₂ in both, and no such range is 0.05 eV wide. Within that stretch it comes nearest at 1.94 eV, where ε is −4.1 + 38i along a and 5.0 + 41i along c.", "The order of its spins splits polarisations that the structure makes alike, so its contrast between polarisations and any hyperbolic range may owe something to that order, and aren't given as values.", "The remaining notes are on the crystal's structure and ground state.", "In its magnetic order, a distortion shifts atoms by up to 0.04 Å, which is averaged out in the structure that is given."]}, "run_times": {"this_property": ["r²SCAN single point with independent-particle optics (12 atoms, 576 k-points, 188 bands, k·p interpolation between the k-points, spin-polarised): 86 s on 16 vCPUs (AMD EPYC)."]}}